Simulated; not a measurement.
{"formula": "K2VF5", "space_group": "Immm", "property": "electric field gradients and quadrupole couplings", "method": {"name": "r²SCAN+U (U = 1 eV on V)", "program": "dft", "known_error": "In our tests on 74 crystals, none a known magnet or with a U, 83 quadrupole couplings lay typically 10% from the measured ones, but small ones can be far off, and in four salts with nearly degenerate d orbitals Fe's Mössbauer splittings were mostly 1.6 to 3 times too large."}, "notes": ["The gradients are for atoms at rest. Vzz is the tensor's principal value of largest size. A coupling is the size of eQVzz/h, for the isotope's tabulated quadrupole moment Q (Stone, IAEA, INDC(NDS)-0833, 2021). A site's number counts its element's sites in the structure's order.", "The gradients are those of the magnetic state, whose order, uneven filling of the orbitals or slight distortion can give a site a gradient or an asymmetry that the structure's symmetry forbids. Where it makes a site's atoms differ, the largest is given. An NQR line leaves out the hyperfine field of that order, which would split it.", "The remaining notes are on the crystal's structure and ground state.", "In our tests on five chlorides and bromides, the gap in r²SCAN with a U was up to 1.5 eV too narrow. We have tested no fluoride, whose gap may be several eV too narrow.", "r²SCAN+U can choose the wrong magnetic order, or give one to a crystal that really has none."], "caution": "The crystal's structure or ground state is in some doubt; see the notes after the results.", "structure": {"cell": {"a": 4.028, "b": 5.904, "c": 11.104}, "sites": [["K", "4i", 0, 0, 0.331], ["V", "2a", 0, 0, 0], ["F", "2b", 0, 0.5, 0.5], ["F", "8l", 0, 0.2275, 0.1235]], "relaxed_in": "r²SCAN+U (U = 1 eV on V)", "starting_structure": "a calculated one from the Alexandria database"}, "values": {"sites": {"K": {"Vzz_1e21_V_per_m2": 2.13, "asymmetry": 0.3, "isotope": "39K", "quadrupole_coupling_size_MHz": 3.1, "highest_NQR_line_MHz": 1.57}, "V": {"Vzz_1e21_V_per_m2": -7.56, "asymmetry": 0.11, "Vzz_axis": "along a (towards a neighbouring F)", "isotope": "51V", "quadrupole_coupling_size_MHz": 9.5, "highest_NQR_line_MHz": 2.03}, "F1": {"Vzz_1e21_V_per_m2": 10.3, "asymmetry": 0.09}, "F2": {"Vzz_1e21_V_per_m2": 5.58, "asymmetry": 0.53}}}, "ground_state": {"method": "r²SCAN+U", "program": "dft", "energy_above_hull_meV_per_atom": 5, "magnetic_order": "antiferromagnetic"}, "notes_on_the_results": {"notes": ["By Löwdin's projections, V's d orbitals hold 3.09 electrons, and dxy + dx²−y² − (dxz + dyz)/2 − dz² is −0.73, with z along the axis of Vzz. These counts move charge from anions to cations, so they compare only between sites with like neighbours, and to about 0.03 electron. A positive imbalance makes Vzz more positive, but uneven p orbitals, which aren't counted, often outweigh it.", "The remaining notes are on the crystal's structure and ground state.", "The electrons with a U may settle in several states, and this is the lowest that a search found in this cell."]}, "run_times": {"this_property": ["r²SCAN+U single point with electric field gradients (16 atoms, 216 k-points, spin-polarised): 22 s on 16 vCPUs (Intel Xeon).", "r²SCAN+U single point (16 atoms, 216 k-points, spin-polarised): 45 s on 16 vCPUs (Intel Xeon).", "Together these used 18 vCPU-minutes."]}}